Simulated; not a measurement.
{"formula": "Gd(OH)S", "space_group": "P2_1/m", "property": "relaxed structure and formation energy", "method": {"name": "r²SCAN", "program": "dft", "known_error": "On compounds other than oxides and halides in our tests, it missed measured formation enthalpies by 0.06 eV per atom and volumes by 1.6% on average. Its competing phases and elements may have used any of our builds. Put on one zero, their energies agreed within 0.13 meV per atom in nine of ten, but about one magnetic run in fifty ended in another state."}, "notes": ["A learned potential took the relaxation's first steps, and DFT finished it. No distortion of lower symmetry was looked for, except any that an order of spins or orbitals brings, so the crystal may be unstable against one.", "The hull is built from a list of measured and predicted phases of these elements, in the same method. Most of those were relaxed by a learned potential and then loosely by DFT, which in a few left the potential's cell as it was.", "The formation energy leaves out zero-point energy, which matters with so much hydrogen.", "Our list of phases has no other structure of this formula, so none was compared.", "Its gap is called direct or indirect in the zone of the magnetic cell, which is twice as large as the crystal's primitive cell and folds its bands.", "The gap in r²SCAN is typically 20 to 30% too narrow, by our tests.", "r²SCAN can choose the wrong magnetic order, or give one to a crystal that really has none."], "structure": {"cell": {"a": 5.504, "b": 3.983, "c": 6.416, "beta": 113.61}, "sites": [["Gd", "2e", 0.1498, 0.25, 0.2865], ["O", "2e", 0.8178, 0.25, 0.9101], ["H", "2e", 0.6356, 0.25, 0.8955], ["S", "2e", 0.6939, 0.25, 0.3697]], "relaxed_in": "r²SCAN", "before_relaxation": {"source": "a calculated one, made by putting other elements into a structure from the Materials Project or the Crystallography Open Database and relaxing it with the learned potential PET-OMat", "space_group": "P2_1/m", "cell": {"a": 5.504, "b": 3.96, "c": 6.54, "beta": 113.7}, "sites": [["Gd", "2e", 0.1476, 0.25, 0.2864], ["O", "2e", 0.8136, 0.25, 0.9113], ["H", "2e", 0.6262, 0.25, 0.8885], ["S", "2e", 0.6972, 0.25, 0.3775]]}}, "values": {"formation_energy_eV_per_atom": -2.227, "energy_above_hull_meV_per_atom": 0, "cohesive_energy_eV_per_atom": 5.26, "band_gap_eV": 3.01, "gap_is_direct": false, "least_direct_gap_eV": 3.28, "density_g_per_cm3": 5.32, "volume_Å3_per_atom": 16.11, "magnetic_order": "antiferromagnetic", "kind_of_order_is_decided_in_this_method": true, "net_moment_μB_per_formula_unit": 0.0, "dimensions_of_bonding": 3, "is_polar": false, "nearest_neighbours_Å": {"O–H": 0.97, "Gd–O": 2.37, "Gd–S": 2.77}, "neighbours": {"Gd": "3 O (1 at 2.37 and 2 at 2.40 Å) and 4 S (1 at 2.77, 1 at 2.82 and 2 at 2.84 Å)", "O": "1 H at 0.97 Å and 3 Gd (1 at 2.37 and 2 at 2.40 Å)", "H": "1 O at 0.97 Å, facing 2 S at 2.77 Å (O–H···S 117°)", "S": "4 Gd (1 at 2.77, 1 at 2.82 and 2 at 2.84 Å)"}, "shortest_distances_of_other_pairs_Å": {"Gd–Gd": 3.92}, "lowest_mixture_of_other_formulas": [{"formula": "Gd(SH)(OH)2", "space_group": "P2_1/m", "share_of_atoms": 0.583, "formation_energy_eV_per_atom": -1.73, "structure_is_from": "our own calculations"}, {"formula": "Gd2S3", "space_group": "Pnma", "share_of_atoms": 0.208, "formation_energy_eV_per_atom": -2.356, "structure_is_from": "the Materials Project"}, {"formula": "Gd2O2S", "space_group": "P-3m1", "share_of_atoms": 0.208, "formation_energy_eV_per_atom": -3.422, "structure_is_from": "the Materials Project"}], "energy_above_that_mixture_meV_per_atom": -14}, "notes_on_the_results": {"notes": ["Through its 3 O and 4 S, Gd shares edges with 8 Gd, and corners with 2 Gd.", "The formation energy is relative to ferromagnetic hcp Gd, O₂ molecules, H₂ molecules and orthorhombic S₈.", "The relaxed crystal is itself among the listed phases, one from our own calculations."]}, "run_times": {"relaxation_and_ground_state": ["r²SCAN single point, 2 runs (8 atoms, spin-polarised): 13 s (72 k-points) and 20 s (300 k-points) on 4 vCPUs.", "r²SCAN relaxation (8 atoms, 72 k-points, spin-polarised, 7 steps): 25 s on 4 vCPUs (AMD EPYC).", "r²SCAN single point, 16 runs (spin-polarised, light settings): from 8 s (8 atoms, 72 k-points) to 19 s (16 atoms, 36 k-points) on 4 vCPUs (Intel Xeon), summing to 3.3 min.", "r²SCAN single point, 3 runs (spin-polarised): from 6 s (16 atoms, 40 k-points, light settings) to 19 s (16 atoms, 150 k-points) on 16 vCPUs, summing to 33 s.", "r²SCAN single point with band energies, 3 runs (16 atoms, 150 k-points, spin-polarised): from 14 s (bands at 62 k-points) to 33 s (bands at 148 k-points) on 16 vCPUs, summing to 66 s.", "Together these used 43 vCPU-minutes."]}}